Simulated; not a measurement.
{"series": "Core levels of the products of the adsorption of HCl on wurtzite ZnO(10-10)", "what_changes": "how the surface is ended", "about": "These values are gathered from the members' own records, and the series may have further members that aren't given here. A pair of members is compared in the methods that have both. The methods disagree on it if two put it in opposite orders, each by more than any stated margin, and it's otherwise too close to tell if one is within that margin. Signs are counted likewise. A percentage is null where the mean size is within the margin. Agreement between methods doesn't show that they're right.", "quantities": [{"quantity": "Cl 2p3/2 binding energy from the clean face's vacuum level, in eV", "methods_and_checks": ["Plane-wave PAW DFT in VASP 6.6.1, as the difference of total energies with and without a core hole, corrected on a surface for the hole's periodic images. Each functional takes the same structure, which r²SCAN+rVV10 in our DFT code relaxed, mostly from a learned potential's proposal. Each element's binding energies are tied to one measured line, so the functionals' agreement on their size shows little, and it's their changes between members that test them. The runs have a frozen core, and on our test molecules r²SCAN's 2p shifts of Al, Si, P and S were on average 6 to 7% larger than all-electron PySCF's, by up to 0.6 eV, and some metals' were off by as large a share or more. A small shift whose initial- and final-state parts nearly cancel can be off by a larger one. A member with unlike atoms of an element gives the sort that its note names. Unless the quantity names an element, that atom can be of another element from one member to the next, as the one that binds comes first. Outside metals each face has its own zero, its vacuum level, so a change of binding energy between faces includes that of their potentials, and spectra wouldn't show it as it stands. Members can differ in their site and coverage, and their own records have the known errors."], "members": [{"member": "bare wurtzite ZnO(10-10)", "note": "2p3/2 of Cl, bonded to 2 Zn of the surface; its sort is unchecked against measurements", "r²SCAN": 203.76, "HSE06": 203.74, "PBEsol": 203.79}, {"member": "fluorinated wurtzite ZnO(10-10), with 11.9 F per nm²", "note": "2p3/2 of Cl, bonded to 2 Zn of the surface; its sort is unchecked against measurements", "r²SCAN": 205.72, "HSE06": 205.84, "PBEsol": 205.64}], "agreement": {"margin": 0.1, "all methods": {"on_each_member's_sign": {"agree": 2, "disagree": 0}, "on_each_pair's_order": {"agree": 1, "disagree": 0}}, "HSE06 against r²SCAN": {"on_each_member's_sign": {"agree": 2, "disagree": 0}, "on_each_pair's_order": {"agree": 1, "disagree": 0}, "mean_difference": 0.05, "mean_absolute_difference_as_percent_of_the_mean_size": 0.0, "mean_absolute_difference_in_changes_between_members_as_percent_of_their_mean_size": 7.1}, "PBEsol against r²SCAN": {"on_each_member's_sign": {"agree": 2, "disagree": 0}, "on_each_pair's_order": {"agree": 1, "disagree": 0}, "mean_difference": -0.025, "mean_absolute_difference_as_percent_of_the_mean_size": 0.0, "mean_absolute_difference_in_changes_between_members_as_percent_of_their_mean_size": 5.6}}}, {"quantity": "shift from free HCl's Cl bonded to H, in eV", "methods_and_checks": ["Plane-wave PAW DFT in VASP 6.6.1, as the difference of total energies with and without a core hole, corrected on a surface for the hole's periodic images. Each functional takes the same structure, which r²SCAN+rVV10 in our DFT code relaxed, mostly from a learned potential's proposal. Each element's binding energies are tied to one measured line, so the functionals' agreement on their size shows little, and it's their changes between members that test them. The runs have a frozen core, and on our test molecules r²SCAN's 2p shifts of Al, Si, P and S were on average 6 to 7% larger than all-electron PySCF's, by up to 0.6 eV, and some metals' were off by as large a share or more. A small shift whose initial- and final-state parts nearly cancel can be off by a larger one. A member with unlike atoms of an element gives the sort that its note names. Unless the quantity names an element, that atom can be of another element from one member to the next, as the one that binds comes first. Outside metals each face has its own zero, its vacuum level, so a change of binding energy between faces includes that of their potentials, and spectra wouldn't show it as it stands. Members can differ in their site and coverage, and their own records have the known errors."], "members": [{"member": "bare wurtzite ZnO(10-10)", "note": "2p3/2 of Cl, bonded to 2 Zn of the surface; counted from free HCl's Cl bonded to H; its sort is unchecked against measurements", "r²SCAN": -3.63, "HSE06": -3.65, "PBEsol": -3.6}, {"member": "fluorinated wurtzite ZnO(10-10), with 11.9 F per nm²", "note": "2p3/2 of Cl, bonded to 2 Zn of the surface; counted from free HCl's Cl bonded to H; its sort is unchecked against measurements", "r²SCAN": -1.67, "HSE06": -1.55, "PBEsol": -1.75}], "agreement": {"margin": 0.1, "all methods": {"on_each_member's_sign": {"agree": 2, "disagree": 0}, "on_each_pair's_order": {"agree": 1, "disagree": 0}}, "HSE06 against r²SCAN": {"on_each_member's_sign": {"agree": 2, "disagree": 0}, "on_each_pair's_order": {"agree": 1, "disagree": 0}, "mean_difference": 0.05, "mean_absolute_difference_as_percent_of_the_mean_size": 2.6, "mean_absolute_difference_in_changes_between_members_as_percent_of_their_mean_size": 7.1}, "PBEsol against r²SCAN": {"on_each_member's_sign": {"agree": 2, "disagree": 0}, "on_each_pair's_order": {"agree": 1, "disagree": 0}, "mean_difference": -0.025, "mean_absolute_difference_as_percent_of_the_mean_size": 2.1, "mean_absolute_difference_in_changes_between_members_as_percent_of_their_mean_size": 5.6}}}, {"quantity": "shift from the substrate's own line, of a surface atom that the species has changed, in eV", "methods_and_checks": ["Plane-wave PAW DFT in VASP 6.6.1, as the difference of total energies with and without a core hole, corrected on a surface for the hole's periodic images. Each functional takes the same structure, which r²SCAN+rVV10 in our DFT code relaxed, mostly from a learned potential's proposal. Each element's binding energies are tied to one measured line, so the functionals' agreement on their size shows little, and it's their changes between members that test them. The runs have a frozen core, and on our test molecules r²SCAN's 2p shifts of Al, Si, P and S were on average 6 to 7% larger than all-electron PySCF's, by up to 0.6 eV, and some metals' were off by as large a share or more. A small shift whose initial- and final-state parts nearly cancel can be off by a larger one. A member with unlike atoms of an element gives the sort that its note names. Unless the quantity names an element, that atom can be of another element from one member to the next, as the one that binds comes first. Outside metals each face has its own zero, its vacuum level, so a change of binding energy between faces includes that of their potentials, and spectra wouldn't show it as it stands. Members can differ in their site and coverage, and their own records have the known errors."], "members": [{"member": "bare wurtzite ZnO(10-10)", "note": "2p3/2 of surface Zn bonded to 3 O, and to Cl of the species; the mean of 1 at 0.35 and 1 at 0.89 in r²SCAN; its sort is unchecked against measurements", "r²SCAN": 0.62, "HSE06": 0.64, "PBEsol": 0.59}, {"member": "fluorinated wurtzite ZnO(10-10), with 11.9 F per nm²", "note": "2p3/2 of surface Zn bonded to 2 F and O, and to Cl of the species; its sort is unchecked against measurements", "r²SCAN": 0.96, "HSE06": 0.97, "PBEsol": 0.89}], "agreement": {"margin": 0.1, "all methods": {"on_each_member's_sign": {"agree": 2, "disagree": 0}, "on_each_pair's_order": {"agree": 1, "disagree": 0}}, "HSE06 against r²SCAN": {"on_each_member's_sign": {"agree": 2, "disagree": 0}, "on_each_pair's_order": {"agree": 1, "disagree": 0}, "mean_difference": 0.015, "mean_absolute_difference_as_percent_of_the_mean_size": 1.9, "mean_absolute_difference_in_changes_between_members_as_percent_of_their_mean_size": 2.9}, "PBEsol against r²SCAN": {"on_each_member's_sign": {"agree": 2, "disagree": 0}, "on_each_pair's_order": {"agree": 1, "disagree": 0}, "mean_difference": -0.05, "mean_absolute_difference_as_percent_of_the_mean_size": 6.3, "mean_absolute_difference_in_changes_between_members_as_percent_of_their_mean_size": 11.8}}}]}